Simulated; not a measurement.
{"formula": "Bi6Cr2O15", "space_group": "Ccc2", "property": "piezoelectric response", "method": {"name": "r²SCAN, from the Berry phases and stresses of strained cells, the Born charges and the vibrations at Γ, at 0 K", "program": "dft", "known_error": "In our tests of r²SCAN on three crystals like wurtzite, d₃₃ was 2 to 20% from the measured one, and a soft crystal's coefficients, or those whose electrons' and atoms' parts largely cancel, can be much further off."}, "notes": ["The coefficients are the independent ones of one domain, in Voigt's notation, with x along a and y in the plane of a and b. e is for a held strain, and d for a free crystal. Both change sign in the inverted crystal.", "The values leave out spin–orbit coupling."], "caution": "Some of these results are doubtful; see the notes after them.", "structure": {"cell": {"a": 12.466, "b": 19.912, "c": 5.921}, "sites": [["Bi", "8d", 0.0993, 0.2015, -0.0005], ["Bi", "8d", 0.1081, 0.0642, 0.3989], ["Bi", "8d", 0.1817, 0.4326, 1], ["Cr", "8d", 0.131, 0.3378, 0.5285], ["O", "4a", 0, 0, 0.2231], ["O", "8d", 0.0104, 0.1568, 0.2768], ["O", "8d", 0.0493, 0.275, 0.5871], ["O", "8d", 0.0679, 0.4088, 0.5349], ["O", "8d", 0.1555, 0.097, 0.0517], ["O", "8d", 0.1867, 0.3279, 0.2794], ["O", "8d", 0.2245, 0.3408, 0.7301], ["O", "8d", 0.2478, 0.4982, 0.2642]], "relaxed_in": "r²SCAN", "starting_structure": "a calculated one from the Materials Project"}, "values": {"largest_longitudinal_e_C_per_m2": 1.53, "largest_longitudinal_d_pC_per_N": null, "largest_shear_d_pC_per_N": null, "size_of_hydrostatic_d_pC_per_N": null, "largest_longitudinal_g_mV_m_per_N": 121, "largest_thickness_coupling_k2_percent": null, "largest_shear_thickness_coupling_k2_percent": null, "largest_clamped_film_e31f_C_per_m2": null, "largest_harvesting_figure_GPa": null, "e_C_per_m2": {"e15": -0.19, "e24": -0.13, "e31": -0.44, "e32": -0.86, "e33": -1.53}, "d_pC_per_N": null, "elastic_constants_GPa": {"C11": 48.9, "C12": 31.1, "C13": 19.5, "C22": 54.5, "C23": 17.5, "C33": 51.0, "C44": 14.9, "C55": 17.3, "C66": 26.5}}, "ground_state": {"method": "r²SCAN", "program": "dft", "energy_above_hull_meV_per_atom": 0, "magnetic_order": "none"}, "notes_on_the_results": {"notes": ["Strain coefficients, for a free crystal, as calculated but too unsure to count: d₁₅ = −11.0, d₂₄ = −8.6, d₃₁ = 10.8, d₃₂ = −12.5 and d₃₃ = −29.8 pC/N.", "The longitudinal e is largest in size along c, at −1.53 C/m². Of that, +0.27 comes from the electrons with the atoms held, and −1.80 from the atoms' shifts.", "The coupling k² of a plate's longitudinal thickness vibration is too unsure to count as a result, since a strain or a vibration is so soft that a small error in its stiffness would change it by more than a quarter. A shear thickness vibration's k² is too unsure to count as a result, since a small error in the forces would change it by more than a quarter.", "A clamped film's transverse coefficient e₃₁,f is too unsure to count as a result, since a small error in the forces would change it by more than a quarter.", "The strain coefficients d are too unsure to count one by one, since together they would change by more than a quarter with C₁₁, C₂₂, … C₆₆ each 1 GPa stiffer and the vibrations stiffer by their likely error. Most of that change comes from the vibrations, the lowest of which is at 25 cm⁻¹. So stiffened, the largest longitudinal d would be 20.8 pC/N and the largest shear coefficient would be 18.4 pC/N. A plate's largest voltage coefficient g is less sensitive, and is 121 mV m/N in size, with the field along c. The hydrostatic coefficient is too unsure to count as a result, since a small error in the forces would change it by more than a quarter. The least principal strain coefficient for a field along the polar axis is too unsure to count as a result, since a small error in the forces would change it by more than a quarter.", "Those oversensitive figures came out as follows: the longitudinal k² 19.0%, the shear k² 4.0%, e₃₁,f 0.42 C/m², e₃₁,f²/ε 0.8 GPa, the largest longitudinal d 29.8 pC/N, the largest shear coefficient 29.4 pC/N, the hydrostatic coefficient 31.5 pC/N and the least principal strain coefficient −10.8 pC/N.", "The remaining notes are on the crystal's structure and ground state.", "Without spin–orbit coupling, a wide gap in r²SCAN of an oxide of Bi is typically within about 10% of the measured edge of absorption."]}, "run_times": {"this_property": ["r²SCAN DFPT Γ-point phonons, permittivity and Born charges with their ground state (46 atoms, 24 k-points, further k-points of its own for the field's response): 9.4 min on 16 vCPUs (Intel Xeon).", "r²SCAN DFPT Γ-point phonons with their ground state (46 atoms, 96 k-points): 26 min on 16 vCPUs (AMD EPYC).", "r²SCAN single point with Berry-phase polarisation, 7 runs (46 atoms, 45 k-points): 29 to 74 s each on 16 vCPUs, summing to 5.1 min.", "Together these used 11 vCPU-hours."]}}